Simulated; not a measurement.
{"formula": "LiGdSi", "space_group": "P-62m", "property": "band gap", "method": {"name": "HSE06, without phonons or spin–orbit coupling", "program": "dft", "known_error": "In our tests HSE06 closed several narrow gaps, of up to 0.3 eV, and an optical one of 0.75 eV. A zero can also be false where the real crystal has a lower symmetry."}, "notes": ["The remaining notes are on the crystal's structure and ground state.", "r²SCAN can choose the wrong magnetic order in a metal."], "caution": "The crystal's structure or ground state is in some doubt; see the notes after the results.", "values": {"band_gap_eV": 0.0}, "structure": {"cell": {"a": 7.103, "c": 4.257}, "sites": [["Li", "3f", 0.2322, 0, 0], ["Gd", "3g", 0.5771, 0, 0.5], ["Si", "1b", 0, 0, 0.5], ["Si", "2c", "1/3", "2/3", 0]], "relaxed_in": "r²SCAN", "starting_structure": "a calculated one from the Open Quantum Materials Database"}, "ground_state": {"method": "r²SCAN", "program": "dft", "energy_above_hull_meV_per_atom": 0, "band_gap_eV": 0.0, "magnetic_order": "antiferromagnetic", "kind_of_order_is_decided_in_this_method": false}, "notes_on_the_results": {"notes": ["The valence and conduction bands overlap, by at least 0.25 eV.", "The remaining notes are on the crystal's structure and ground state.", "The magnetic order is undecided, since the lowest states are too close to rank with confidence."]}, "run_times": {"this_property": ["HSE06 single point with band energies, 2 runs (18 atoms, 48 k-points, bands at 3 k-points, spin-polarised): 1.7 to 2.0 min each on 32 vCPUs (Intel Xeon).", "PBEsol+U single point, 2 runs (18 atoms, 6 k-points, spin-polarised): 12 to 20 s each on 4 vCPUs (Intel Xeon).", "PBEsol+U search for the lowest filling of the orbitals (18 atoms, 6 k-points, spin-polarised, light settings): 50 s on 4 vCPUs (Intel Xeon).", "Together these used 2.1 vCPU-hours."]}}